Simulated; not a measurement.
{"formula": "Sc4Ni2AlGe4", "space_group": "C2/m", "property": "optical response and colour of a metal", "method": {"name": "r²SCAN", "program": "dft", "known_error": "In our tests on 21 metals, its reflectance near 633 nm missed the measured one by 4 percentage points in the median, but by 19 to 28 in copper, TiN and AuAl₂, and in an earlier test by 38 in VN."}, "notes": ["The spectrum is that of independent particles, without local fields or spin–orbit coupling. The free electrons' damping isn't calculated, but taken as 0.1 eV. The transitions between bands are smeared by 0.1 eV, and their lifetimes, which would smooth peaks and dips, are left out.", "A reflectance is a flat surface's at normal incidence, and the colour is that of its mirror reflection in daylight. They and ε are means over polarisations. The film is free-standing and has that mean ε, and the sunlight is AM1.5G. The sphere is far smaller than the wavelength, and a value for a range is a mean over photon energy.", "The lowest plasmon is taken as the first energy at which ε₁ rises through zero with an ε₂ under 2, or under 5 if that zero is sharp. The strongest peak of energy loss can lie far higher. Over 8 eV ε₁ often grazes zero, so the plasmon can be many eV wide, and another zero could have counted. Its energy hasn't been tested against measurement."], "structure": {"cell": {"a": 14.531, "b": 3.996, "c": 6.64, "beta": 107.62}, "sites": [["Sc", "4i", 0.3446, 0, 0.0675], ["Sc", "4i", 0.4131, 0, 0.6168], ["Ni", "4i", 0.2224, 0, 0.6243], ["Al", "2a", 0, 0, 0], ["Ge", "4i", 0.0668, 0, 0.668], ["Ge", "4i", 0.192, 0, 0.2427]], "relaxed_in": "r²SCAN", "starting_structure": "a guess, made by putting other elements into a structure that a learned potential had relaxed, and scaling its cell"}, "values": {"unscreened_plasma_energy_of_free_electrons_eV": 2.23, "least_unscreened_plasma_energy_over_polarisations_eV": 1.54, "polarisation_of_plasmon_and_onset": "in the direction in which the crystal conducts best", "lowest_plasmon_eV": 16.72, "interband_onset_eV": null, "reflectance_percent": {"450 nm": 48, "550 nm": 51, "633 nm": 49, "650 nm": 49}, "permittivity_at_633_nm": {"ε1": 5.9, "ε2": 19}, "interband_ε2": {"0.5 eV": 40, "0.75 eV": 26, "1 eV": 26, "1.25 eV": 27, "1.5 eV": 23, "2 eV": 19, "3 eV": 14, "5 eV": 9.7}, "colour_CIELAB": {"L*": 76, "a*": -1, "b*": 3, "C*": 3}, "sunlight_absorbed_by_an_opaque_piece_percent": 48, "daylight_through_a_10_nm_film_percent": 23, "width_of_hyperbolic_range_eV": 0.0, "absorption_of_a_small_sphere_in_water_um2_per_um3": {"400 to 700 nm": 14, "700 to 1350 nm": 4.8}, "mean_interband_ε2_from_800_to_2500_nm": 27}, "ground_state": {"method": "r²SCAN", "program": "dft", "energy_above_hull_meV_per_atom": 25, "magnetic_order": "none"}, "notes_on_the_results": {"notes": ["The free electrons' plasma energy is 2.23 eV (2.6 along b, 2.4 at 50° from c and 1.5 at 32° from a). The plasmon is given for light polarised in the direction in which the crystal conducts best. That polarisation's ε₁ first rises through zero at 0.66 eV, but with an ε₂ of 34 that is too damped to count as a plasmon. The lowest zero that is sharp, or has little loss, is the plasmon at 16.72 eV.", "For light polarised in the direction in which the crystal conducts best, the ε₂ of the transitions between bands is already over 1 at 0.3 eV, the lowest energy that is looked at, so no onset is given. A clear window, in which it stays under 1 just above the plasmon, is looked for only where the plasmon lies under 5 eV.", "At 633 nm, depending on the polarisation, the reflectance runs from 45 to 54%, a contrast of 9 points.", "The absorption of a small sphere of it in water has no strong, clear peak between 0.5 and 5 eV, but rises to 53 μm² per μm³ by 5 eV. The sphere's plasmon needs ε₁ near −3.5 and a small ε₂.", "From 3.73 eV to 4.48 eV, ε₁ is negative for one polarisation and positive for another, and that is the widest of several such stretches. But to count as hyperbolic it has to be larger in size than ε₂ in both, and no such range is 0.05 eV wide. Within that stretch it comes nearest at 3.91 eV, where ε is −2.4 + 14i at 6° from c and 2.0 + 12i nearly perpendicular to the bc plane."]}, "run_times": {"this_property": ["r²SCAN single point with independent-particle optics (11 atoms, 405 k-points, 155 bands, k·p interpolation between the k-points): 66 s on 16 vCPUs (AMD EPYC)."]}}